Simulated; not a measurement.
{"formula": "LaYPd4Si4", "space_group": "P4/mmm", "property": "optical response and colour of a metal", "method": {"name": "r²SCAN", "program": "dft", "known_error": "In our tests on 21 metals, its reflectance near 633 nm missed the measured one by 4 percentage points in the median, but by 19 to 28 in copper, TiN and AuAl₂, and in an earlier test by 38 in VN."}, "notes": ["The spectrum is that of independent particles, without local fields or spin–orbit coupling. The free electrons' damping isn't calculated, but taken as 0.1 eV. The transitions between bands are smeared by 0.1 eV, and their lifetimes, which would smooth peaks and dips, are left out.", "A reflectance is a flat surface's at normal incidence, and the colour is that of its mirror reflection in daylight. They and ε are means over polarisations. The film is free-standing and has that mean ε, and the sunlight is AM1.5G. The sphere is far smaller than the wavelength, and a value for a range is a mean over photon energy.", "r²SCAN misplaces the f levels of La, so the transitions from or to them are unreliable.", "The lowest plasmon is taken as the first energy at which ε₁ rises through zero with an ε₂ under 2, or under 5 if that zero is sharp. The strongest peak of energy loss can lie far higher. Over 8 eV ε₁ often grazes zero, so the plasmon can be many eV wide, and another zero could have counted. Its energy hasn't been tested against measurement."], "values": {"unscreened_plasma_energy_of_free_electrons_eV": 5.17, "least_unscreened_plasma_energy_over_polarisations_eV": 4.51, "polarisation_of_plasmon_and_onset": "along c", "lowest_plasmon_eV": 14.63, "interband_onset_eV": null, "reflectance_percent": {"450 nm": 40, "550 nm": 46, "633 nm": 56, "650 nm": 58}, "permittivity_at_633_nm": {"ε1": -4.7, "ε2": 9.6}, "interband_ε2": {"0.5 eV": 42, "0.75 eV": 39, "1 eV": 28, "1.25 eV": 19, "1.5 eV": 13, "2 eV": 8.9, "3 eV": 8.0, "5 eV": 7.7}, "plasmonic_quality_−ε1/ε2_at_633_nm": 0.49, "colour_CIELAB": {"L*": 74, "a*": 5, "b*": 8, "C*": 9}, "sunlight_absorbed_by_an_opaque_piece_percent": 40, "daylight_through_a_10_nm_film_percent": 44, "width_of_hyperbolic_range_eV": 0.0, "absorption_of_a_small_sphere_in_water_um2_per_um3": {"400 to 700 nm": 26, "700 to 1350 nm": 6.2}, "mean_interband_ε2_from_800_to_2500_nm": 28}, "structure": {"cell": {"a": 4.22, "c": 9.91}, "sites": [["La", "1a", 0, 0, 0], ["Y", "1d", 0.5, 0.5, 0.5], ["Pd", "4i", 0, 0.5, 0.2559], ["Si", "2g", 0, 0, 0.3824], ["Si", "2h", 0.5, 0.5, 0.122]], "relaxed_in": "r²SCAN", "starting_structure": "a guess, made by putting other elements into another crystal's structure, and relaxing or resizing it with learned potentials"}, "ground_state": {"method": "r²SCAN", "program": "dft", "energy_above_hull_meV_per_atom": 3, "magnetic_order": "none"}, "notes_on_the_results": {"notes": ["The free electrons' plasma energy is 5.17 eV (4.5 across c and 6.3 along c). The plasmon is given for light polarised along c, where the crystal conducts best. That polarisation's ε₁ first rises through zero at 2.97 eV, but with an ε₂ of 5.0 that is too damped to count as a plasmon. The lowest zero that is sharp, or has little loss, is the plasmon at 14.63 eV.", "For light polarised along c, the ε₂ of the transitions between bands is already over 1 at 0.3 eV, the lowest energy that is looked at, so no onset is given. A clear window, in which it stays under 1 just above the plasmon, is looked for only where the plasmon lies under 5 eV.", "At 633 nm, by axis, ε is −2.3 + 11i across c and −9.7 + 7.1i along c. Depending on the polarisation, it reflects 48% across c and 72% along c, a contrast of 23 points by the unrounded values.", "The absorption of a small sphere of it in water has no strong, clear peak between 0.5 and 5 eV. The sphere's plasmon needs ε₁ near −3.5 and a small ε₂.", "From 2.12 eV to 2.97 eV, ε₁ is negative for one polarisation and positive for another, and that is the widest of several such stretches. But to count as hyperbolic it has to be larger in size than ε₂ in both, and no such range is 0.05 eV wide. Within that stretch it comes nearest at 2.44 eV, where ε is 2.8 + 11i across c and −3.5 + 5.3i along c."]}, "run_times": {"this_property": ["r²SCAN single point with independent-particle optics (10 atoms, 300 k-points, 75-point k-mesh for the optics, 148 bands, k·p interpolation between the k-points): 78 s on 4 vCPUs (AMD EPYC)."]}}